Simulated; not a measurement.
{"fragment": "BH2", "formula": "BH2", "face": "Rh(111)", "about": "Part of a network of reactions for the thermal atomic layer deposition of Rh on itself. The slab was cut from the crystal at rev-vdW-DF2's lattice (a = 3.811 Å), and is 6.6 Å thick, with its lowest 50% of atoms held. In rev-vdW-DF2's tests of this slab with Cl, CO and an adatom, a finer k-mesh than the energies' moved an energy of adsorption by up to 0.01 eV (0.6%), a wider cell (where the site was the same) by 0.04 eV (2.1%), and more held layers by 0.06 eV (3.0%), where the percentages are of those energies' mean size. The clean slab has no moment in rev-vdW-DF2, but r²SCAN+rVV10 has a magnetic state that is 3 meV an atom lower, which isn't used.", "method": "Plane-wave PAW DFT. rev-vdW-DF2 made the structures and vibrations, from starts that learned potentials proposed, and r²SCAN+rVV10, optB88-vdW and RPBE are single points on those structures. optB88-vdW is close kin to rev-vdW-DF2, so their agreement shows little, and RPBE has no dispersion, so it binds large fragments too weakly. A star marks what is adsorbed. Each fragment is alone in its cell on a clean face, where a film that grows is crowded and rough. Energies are electronic, with no zero-point energy unless they say so. The slab is Rh64, with its lowest 32 atoms held, in a cell of 1.01 nm² by 22.5 Å, with a dipole correction. Its k-mesh is 2×2 shifted for structures and 3×3 shifted for energies, which are extrapolated from a Gaussian smearing of 0.2 eV. Each energy had a search for lower electronic states. rev-vdW-DF2's also tested for a magnet, and the other methods have spin only where it found one. Free molecules and solids were relaxed in rev-vdW-DF2 too, in cells and meshes of their own, and each method has one cutoff for them and the slab. Atoms count as bonded within 1.22 times the sum of their covalent radii plus 0.1 Å, and hollows of different stacking aren't told apart. Wavenumbers are with the slab held still, so by the reduced mass the stretch of a bond to one of its atoms is too low, by up to about half where that atom is much the lighter.", "search": "The learned potential PET-MAD relaxed 32 starts, which were made by docking it at random sites. It then tried 16 changes to the lowest. Another learned potential relaxed 96 more starts. DFT relaxed 4 of the proposed structures.", "known_errors": ["Against 9 binding energies of H, O and small molecules on Ru, Rh and Ir, derived from measurements, the mean absolute error was 0.33 eV (29% of the mean size) in rev-vdW-DF2, 0.49 (43%) in r²SCAN+rVV10, 0.33 (29%) in optB88-vdW and 0.29 (25%) in RPBE. In rev-vdW-DF2, all of them were too strong. RPBE's error is mostly that of NH₃ and two alkanes, which it binds too weakly or not at all. In rev-vdW-DF2, 7 differences between them of over 0.2 eV (0.61 on average) were 25% off, and 100% had the right sign. So rev-vdW-DF2 missed our pass mark (0.2 eV and 25%, with differences under 50% off and 85% right in sign). Trends between faces are barely tested. No measured case had a halogen, a precursor or a large ligand, or was on Mo or a compound.", "A random 75 early fragments were searched again, about three times as hard and from another seed. In rev-vdW-DF2 that found a state over 0.1 eV lower (3% of a mean formation energy) in 6 of them, by at most 0.8 eV. The larger ones among them had had about 50 to 65 starts on PET-MAD, where later ones have 112."], "first_starts_that_became_something_else_on_PET-MAD": {"BH* + H*": 16}, "formation_energy_eV": {"reaction": "BH3(g) → BH2* + 0.5 H2(g)", "rev-vdW-DF2": -2.29, "r²SCAN+rVV10": -2.53, "optB88-vdW": -2.11, "RPBE": -1.83, "range": "0.70 eV, 32% of their mean size (0.42 eV without RPBE)", "signs": "agree"}, "in_rev-vdW-DF2": {"bonded": "B to 3 Rh; H to 1 Rh", "bonds_to_the_slab_Å": {"B1–Rh(s)": [2.08, 2.12, 2.12], "H2–Rh(s)": [1.63]}, "own_bonds_Å": {"B1–H2": 1.51, "B1–H3": 1.21}, "bader_charge_e": 0.13, "bader_charges_e": {"B1": 0.81, "H2": -0.15, "H3": -0.53}, "work_function_eV": {"clean": 5.43, "with_it": 5.41}, "d_band_centre_of_the_bonded_atoms_when_clean_eV": -1.77, "largest_move_of_a_slab_atom_Å": 0.1, "wavenumbers_cm-1": "283 320 378 481 516 538 859 1854 2500", "poses_and_their_eV_above_it_on_the_structures_mesh": [["B to 3 Rh; H to 1 Rh", 0.0], ["B to 3 Rh; H to 1 Rh", 0.07], ["B to 3 Rh; H to 1 Rh (×2)", 0.17], ["B to 3 Rh; H to 1 Rh (×2)", 0.28]], "structure_Å": "B1 0.00 0.00 1.44; H2 1.29 -0.75 1.72; H3 -0.32 0.19 2.59; Rh(s) -0.02 1.61 0.07; Rh(s) 1.37 -0.79 0.09; Rh(s) -1.40 -0.79 0.07"}, "run_times": ["a search for a fragment's poses with the learned potential PET-MAD (67 atoms): 87 s on 16 vCPUs (AMD EPYC).", "relaxations with a learned potential, and not DFT (67 atoms): 6 s on one shared H100.", "rev-vdW-DF2 relaxation of a slab, 5 runs (64 to 67 atoms): 27 to 82 s each on 16 vCPUs (AMD EPYC).", "rev-vdW-DF2 single point on a slab, with a search for lower electronic states, 3 runs (64 to 67 atoms): 21 to 361 s each on 16 vCPUs (AMD EPYC).", "r²SCAN+rVV10 single point on a slab, with a search for lower electronic states, 2 runs (64 to 67 atoms): 103 to 218 s each on 16 vCPUs (AMD EPYC).", "optB88-vdW single point on a slab, with a search for lower electronic states, 2 runs (64 to 67 atoms): 43 to 63 s each on 16 vCPUs (AMD EPYC).", "RPBE single point on a slab, with a search for lower electronic states, 2 runs (64 to 67 atoms): 26 to 56 s each on 16 vCPUs (AMD EPYC).", "rev-vdW-DF2 force constants of an adsorbate by finite differences in the DFT code (67 atoms): 284 s on 16 vCPUs (AMD EPYC)."]}